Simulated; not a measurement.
{"series": "CC(O)CHC(O)O*, on the clean faces of conductors", "what_changes": "the face", "about": "These values are gathered from the members' own records, and the series may have further members that aren't given here. A pair of members is compared in the methods that have both. The methods disagree on it if two put it in opposite orders, each by more than any stated margin, and it's otherwise too close to tell if one is within that margin. Signs are counted likewise. A percentage is null where the mean size is within the margin. Agreement between methods doesn't show that they're right.", "quantities": [{"quantity": "the energy of 4 CH4(g) + 3 H2O(g) → CC(O)CHC(O)O* + 10.5 H2(g), in eV", "methods_and_checks": ["Plane-wave PAW DFT. rev-vdW-DF2 made the structures and vibrations, from starts that learned potentials proposed, and r²SCAN+rVV10, optB88-vdW and RPBE are single points on those structures. optB88-vdW is close kin to rev-vdW-DF2, so their agreement shows little, and RPBE has no dispersion, so it binds large fragments too weakly. A star marks what is adsorbed. Each fragment is alone in its cell on a clean face, where a film that grows is crowded and rough. Energies are electronic, with no zero-point energy unless they say so. Against 9 binding energies of H, O and small molecules on Ru, Rh and Ir, derived from measurements, the mean absolute error was 0.33 eV (29% of the mean size) in rev-vdW-DF2, 0.49 (43%) in r²SCAN+rVV10, 0.33 (29%) in optB88-vdW and 0.29 (25%) in RPBE. In rev-vdW-DF2, all of them were too strong. RPBE's error is mostly that of NH₃ and two alkanes, which it binds too weakly or not at all. In rev-vdW-DF2, 7 differences between them of over 0.2 eV (0.61 on average) were 25% off, and 100% had the right sign. So rev-vdW-DF2 missed our pass mark (0.2 eV and 25%, with differences under 50% off and 85% right in sign). Trends between faces are barely tested. No measured case had a halogen, a precursor or a large ligand, or was on Mo or a compound."], "members": [{"member": "Pt(111)", "rev-vdW-DF2": 6.95, "r²SCAN+rVV10": 7.32, "optB88-vdW": 6.88, "RPBE": 9.03}, {"member": "Rh(100)", "rev-vdW-DF2": 5.14, "r²SCAN+rVV10": 5.56, "optB88-vdW": 5.07, "RPBE": 7.27}], "agreement": {"margin": 0.05, "all methods but RPBE": {"on_each_member's_sign": {"agree": 2, "disagree": 0}, "on_each_pair's_order": {"agree": 1, "disagree": 0}}, "all methods": {"on_each_member's_sign": {"agree": 2, "disagree": 0}, "on_each_pair's_order": {"agree": 1, "disagree": 0}}, "r²SCAN+rVV10 against rev-vdW-DF2": {"on_each_member's_sign": {"agree": 2, "disagree": 0}, "on_each_pair's_order": {"agree": 1, "disagree": 0}, "mean_difference": 0.395, "mean_absolute_difference_as_percent_of_the_mean_size": 6.5, "mean_absolute_difference_in_changes_between_members_as_percent_of_their_mean_size": 2.8}, "optB88-vdW against rev-vdW-DF2": {"on_each_member's_sign": {"agree": 2, "disagree": 0}, "on_each_pair's_order": {"agree": 1, "disagree": 0}, "mean_difference": -0.07, "mean_absolute_difference_as_percent_of_the_mean_size": 1.2, "mean_absolute_difference_in_changes_between_members_as_percent_of_their_mean_size": 0.0}, "RPBE against rev-vdW-DF2": {"on_each_member's_sign": {"agree": 2, "disagree": 0}, "on_each_pair's_order": {"agree": 1, "disagree": 0}, "mean_difference": 2.1, "mean_absolute_difference_as_percent_of_the_mean_size": 34.8, "mean_absolute_difference_in_changes_between_members_as_percent_of_their_mean_size": 2.8}}}]}